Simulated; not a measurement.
{"formula": "AgCuHgGeTe4", "space_group": "I-4", "property": "surface energy and work function", "of": {"face": "(1 0 1)", "terminations": ["Ag, with Te at 0.73 Å beneath it as cut", "Te, with Ge at 0.50 Å beneath it as cut"]}, "method": {"name": "r²SCAN+rVV10 on a slab", "program": "dft", "known_error": "In our r²SCAN tests, work functions were 0.2 eV too low on average and up to 0.7 (37 faces of 16 crystals), and five elements' mean surface energies within 21% of measurement; compounds' are untested."}, "notes": ["The surface stress is rough: in our test on one face of a metal, it went from 0.8 to 1.9 N/m with the mesh and the thickness.", "The cut breaks 4.7 Ag–Te (2.74 Å), 2.3 Ge–Te (2.63 Å) and 2.3 Hg–Te (2.85 Å) bonds per nm², for the two new faces together.", "The slab's two sides differ, so its energy and stress are their means, and any pair of numbers is in the order of the terminations.", "The slab is bare and stoichiometric. A learned potential (PET-OMat) chose its cut and starting positions, from which r²SCAN+rVV10 relaxed it, with its middle held. A reconstruction may have been missed, and no other thickness was tried.", "The values leave out spin–orbit coupling.", "The remaining notes are on the crystal's structure and ground state.", "r²SCAN+rVV10 puts Cu's and Ag's filled d levels too high, so such a compound's gap is typically 0.6 to 1.1 eV too narrow, and can close."], "caution": "Some of these results are doubtful; see the notes after them.", "values": {"mean_surface_energy_J_per_m2": 0.5, "work_function_eV": null, "mean_tensile_surface_stress_averaged_over_directions_N_per_m": 0.3, "outer_atoms_move_out_from_slab_middle_A": [{"Ag": -1.12}, {"Te": -0.23}]}, "structure": {"cell": {"a": 6.292, "c": 12.058}, "sites": [["Ag", "2a", 0, 0, 0], ["Cu", "2b", 0, 0, 0.5], ["Hg", "2c", 0, 0.5, 0.25], ["Ge", "2d", 0, 0.5, 0.75], ["Te", "8g", 0.2211, 0.2521, 0.6177]], "relaxed_in": "r²SCAN+rVV10", "starting_structure": "a calculated one from the Open Quantum Materials Database", "slab": {"atoms": 24, "thickness_A": 16.7, "surface_cell": {"a": 6.29, "b": 7.49, "gamma": 114.8}}}, "ground_state": {"method": "r²SCAN+rVV10", "program": "dft", "energy_above_hull_meV_per_atom": 8, "magnetic_order": "none"}, "notes_on_the_results": {"notes": ["The crystal has next to no gap, but the slab has one of 0.46 eV, and its Fermi level is taken at the middle of that. So its levels are unreliable, and aren't given as values.", "Relaxing moves Ag atoms by up to 1.3 Å, so the values are of a face that has rearranged, and may no longer end as it was cut.", "Another cut of this face gives 0.42 J/m², as the mean of its two sides.", "Another cut of this face gives 0.5 J/m², as the mean of its two sides."]}, "run_times": {"this_property": ["The learned potential PET-OMat, first guess at the structure, which DFT may not use (8 atoms): 9 s on 4 vCPUs (AMD EPYC).", "The learned potential PET-OMat, screening and relaxations of candidate slabs, 3 runs (at most 112 atoms): from 64 s (1 face) to 5.7 min (14 faces) on 16 vCPUs, summing to 8.6 min.", "r²SCAN+rVV10 relaxation in a fixed cell, 7 runs (cell with vacuum): from 86 s (24 atoms, 25 k-points, 5 steps) to 9.6 min (48 atoms, 18 k-points, 19 steps) on 16 vCPUs, summing to 32 min.", "r²SCAN+rVV10 single point, 11 runs: from 59 s (8 atoms, 891 k-points) to 3.8 min (48 atoms, 45 k-points, cell with vacuum) on 16 vCPUs, summing to 24 min.", "r²SCAN+rVV10 single point (8 atoms, 864 k-points): 2.7 min on 4 vCPUs (AMD EPYC 9R45).", "r²SCAN+rVV10 single point with band energies, 4 runs (cell with vacuum): from 2.6 min (24 atoms, 72 k-points, bands at 20 k-points) to 5.4 min (48 atoms, 40 k-points, bands at 17 k-points) on 16 vCPUs (AMD EPYC), summing to 18 min.", "Together these used 22 vCPU-hours.", "These runs were for 7 cuts of its faces together."]}}